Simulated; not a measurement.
{"material": "amorphous SiO₂/largely crystalline HfO₂ with an oxide layer of 75% Ca and 25% Li", "family": "dipole layers between amorphous silica and largely crystalline hafnia", "design": {"dopant": "Ca", "codopant": "Li", "share": 25}, "added_cations_1e14_per_cm2": {"Ca": 5.44, "Li": 1.81}, "method": "Learned potentials made this structure. NEP89 quenched the two films, and PET-MAD relaxed them, and then, with every mass set to 25 u, melted the middle of the stack at 5000 K, held it at 3200 K for 4.5 ps, cooled it to 1400 K in 9 ps and then to 100 K, and relaxed it. r²SCAN at 500 eV (PAW, Γ point, dipole correction) then relaxed it for up to 12 steps, towards 0.12 eV/Å. Atoms tagged 0 stayed where the potentials put them, and those tagged 2 moved as one body. The undoped stacks' and crystalline oxides' values were calculated beforehand in the DFT code, with the same PAW files. A threshold shift is the vacuum step of a blank, which is the same stack with a layer of HfO₂, less this stack's.", "check_against_measurements": "This method missed its check: for six elements, differences between mean shifts were 0.32 V off, where 0.25 was allowed and predicting no change gives 0.44. That supports a large change's direction, and not its size. The other quantities are unchecked. No measured shift was compared for Ca. No measured shift was compared for Li.", "limits": "There is no silicon channel, gate metal or fixed charge, and the layer was put at the interface by hand. The potentials have no explicit long-range electrostatics. PET-MAD's energies favour large dipoles more than r²SCAN's do, so it probably exaggerates differences between layers. The slab's free faces can set its gap. The melt's height is fixed by an assumed volume for each oxide, which the added thickness mostly repeats.", "note": "This is one small glass. Its step scatters from glass to glass by 0.6 to 1.2 V, depending on the layer, so only the mean of many is a prediction. A state's shares are as the DFT code divides it among the atoms, and another division would give other shares.", "zero_of_the_shifts": "The blank only adds HfO₂ to HfO₂, which should shift nothing, yet its vacuum step lies 0.26 ± 0.05 V from that of the stack with no layer, for an unknown cause. So the zero of these shifts is unsure by about that much, and those from the blank were mostly more negative than the measured ones.", "threshold_shift_of_all_cells_V": {"mean": -0.834, "standard_error": 0.082, "cells": 124, "mean_from_the_stack_with_no_layer": -0.563}, "r2SCAN": {"vacuum_step_hafnia_less_silica_eV": -0.439, "slab_gap_eV": 4.203, "highest_filled_state_shares": {"O": 0.96, "Si": 0.0, "Hf": 0.04, "Ca": 0.0, "Li": 0.0}, "lowest_empty_state_shares": {"O": 0.67, "Si": 0.21, "Hf": 0.01, "Ca": 0.1, "Li": 0.01}, "threshold_shift_V": -1.081, "largest_force_left_eV_per_angstrom": 0.067, "dopants": {"Ca": {"effective_coordination_number": 4.51, "oxygen_bond_angstrom": 2.344, "share_of_its_oxygens_on_Si": 0.71, "share_of_its_oxygens_on_Hf": 0.42}, "Li": {"effective_coordination_number": 3.22, "oxygen_bond_angstrom": 2.051, "share_of_its_oxygens_on_Si": 0.57, "share_of_its_oxygens_on_Hf": 0.57}}, "Si_O_Si_bridges": 41, "oxygens_on_one_Si": 14, "O_O_bonds": 0}, "structure_from_the_learned_potentials": {"cell_angstrom": [10.5, 10.5, 28.0], "elements": "O Si O Si O O O Si O O Si Si O O Si Si O Si O Si O O O O O O Si O O Si Si O Si O O O O O O O O O Si O Si Si Si Si O O O O O O O O Si Si O O O O Si Si O O Si O O O O Si O O Hf O Hf O O O O O O O Hf Hf O Hf O O O O O O O O O O O Hf O Hf O O O Hf Hf O Hf O Hf O O O O Hf O O O O O Hf Hf Hf O Hf O Hf O O O O O Hf Hf O Hf Hf Hf O Hf O Hf O Ca Li O Ca Ca O Ca O O O Ca Ca Li O O", "tags": "100110101110011100010110001110011100100000011001011110001000101100111110121121111111111222122111222222212111222122212121222111112221211222211122111111111111111", "positions_angstrom": [[5.473, 0.915, 11.722], [8.084, 5.656, 6.44], [2.458, 1.23, 7.637], [1.295, 2.138, 11.004], [4.206, 6.321, 9.85], [4.621, 7.228, 5.346], [2.09, 2.872, 9.77], [8.967, 0.831, 7.025], [6.4, 5.888, 13.421], [3.846, 7.664, 12.041], [3.654, 3.602, 12.414], [7.81, 8.662, 6.642], [7.625, 8.585, 8.275], [9.19, 5.571, 15.581], [3.151, 6.474, 11.141], [7.946, 8.385, 9.863], [8.011, 5.58, 8.069], [2.859, 3.557, 5.608], [8.404, 7.239, 6.114], [10.222, 4.312, 15.624], [5.014, 1.647, 7.083], [1.177, 4.877, 15.027], [9.216, 4.249, 9.861], [6.356, 9.006, 6.01], [0.539, 3.223, 7.805], [4.599, 8.04, 7.809], [6.076, 2.22, 11.065], [8.421, 6.793, 10.268], [9.49, 3.085, 14.863], [5.016, 5.669, 5.76], [3.93, 6.607, 8.235], [6.686, 8.357, 10.84], [1.226, 7.382, 9.043], [3.061, 5.039, 11.864], [9.648, 1.973, 6.076], [4.716, 5.544, 7.337], [10.415, 2.78, 11.562], [10.43, 6.488, 8.793], [6.643, 5.344, 5.676], [5.637, 10.237, 8.599], [2.336, 6.854, 7.993], [2.965, 3.714, 7.219], [6.07, 1.26, 8.23], [7.684, 2.512, 11.333], [6.218, 6.886, 14.65], [10.417, 3.417, 6.286], [4.815, 8.59, 6.28], [3.705, 8.039, 13.685], [9.85, 0.458, 8.319], [9.248, 9.33, 10.267], [7.65, 7.59, 15.037], [2.51, 2.367, 12.141], [1.777, 7.038, 10.537], [3.967, 4.629, 5.013], [7.546, 1.38, 7.583], [0.984, 8.976, 8.885], [1.428, 6.472, 14.528], [3.644, 0.997, 6.495], [3.87, 9.921, 6.064], [9.304, 4.615, 6.056], [5.145, 3.527, 11.644], [1.226, 3.705, 5.304], [9.098, 5.716, 9.242], [8.967, 3.543, 11.333], [8.76, 9.914, 6.237], [3.258, 1.998, 5.248], [10.486, 10.121, 9.526], [1.179, 7.39, 15.84], [5.929, 2.345, 9.448], [8.538, 4.73, 12.282], [5.248, 8.174, 14.263], [2.073, 2.758, 8.171], [10.066, 0.913, 17.748], [3.259, 9.117, 21.166], [10.271, 9.705, 18.882], [0.157, 3.573, 17.057], [1.507, 8.003, 21.451], [1.216, 1.086, 15.619], [5.031, 8.229, 19.342], [10.112, 6.086, 17.955], [1.414, 8.282, 19.282], [6.908, 0.518, 17.522], [4.972, 0.242, 19.107], [1.611, 0.212, 19.033], [3.328, 9.641, 18.874], [3.306, 4.287, 18.834], [6.595, 8.341, 17.273], [10.258, 0.09, 22.554], [8.506, 4.187, 22.98], [5.005, 4.187, 22.987], [1.48, 2.944, 19.272], [8.509, 1.382, 22.929], [1.509, 9.441, 22.978], [4.998, 2.956, 19.308], [3.903, 3.52, 13.995], [9.916, 8.606, 17.301], [10.256, 9.117, 21.164], [8.506, 9.439, 22.98], [5.006, 6.63, 22.93], [3.258, 5.337, 22.556], [10.254, 1.34, 20.969], [3.259, 0.086, 22.556], [1.504, 6.631, 22.923], [8.477, 8.924, 19.438], [1.503, 1.383, 22.926], [1.566, 6.921, 17.785], [10.392, 4.362, 18.964], [6.357, 3.36, 17.138], [6.757, 0.088, 22.556], [3.26, 3.867, 21.165], [8.505, 2.752, 21.454], [7.342, 5.978, 18.03], [6.753, 3.868, 21.166], [3.259, 1.34, 20.974], [5.008, 9.438, 22.983], [1.688, 1.64, 17.603], [6.752, 6.591, 20.974], [1.642, 5.413, 19.221], [6.754, 9.119, 21.164], [4.986, 5.454, 19.027], [10.257, 6.59, 20.97], [8.506, 8.003, 21.454], [6.756, 5.336, 22.558], [4.991, 6.91, 17.659], [3.243, 3.023, 17.231], [9.729, 1.301, 15.776], [3.188, 5.704, 17.276], [8.566, 7.089, 16.927], [1.51, 4.189, 22.98], [3.258, 6.59, 20.972], [5.01, 1.381, 22.932], [3.339, 0.463, 17.216], [8.508, 6.628, 22.924], [5.18, 1.648, 17.486], [6.705, 4.272, 18.852], [10.258, 3.865, 21.165], [5.007, 8.0, 21.455], [1.509, 2.752, 21.452], [10.258, 5.337, 22.553], [8.554, 3.534, 19.333], [6.639, 9.58, 18.884], [0.572, 6.853, 13.275], [5.006, 2.75, 21.457], [6.756, 1.342, 20.972], [8.953, 6.555, 13.369], [3.074, 4.437, 15.688], [5.569, 6.045, 15.866], [3.335, 1.16, 14.448], [6.701, 9.972, 15.424], [0.893, 0.603, 10.521], [4.933, 9.632, 10.508], [3.054, 6.66, 14.271], [5.322, 1.429, 15.463], [3.329, 8.209, 17.44], [6.446, 5.858, 11.25], [6.091, 3.672, 14.907], [1.806, 9.234, 15.536], [2.976, 9.405, 14.022], [8.7, 0.063, 14.865]]}, "structure_after_r2SCAN": {"cell_angstrom": [10.5, 10.5, 28.0], "elements": "O Si O Si O O O Si O O Si Si O O Si Si O Si O Si O O O O O O Si O O Si Si O Si O O O O O O O O O Si O Si Si Si Si O O O O O O O O Si Si O O O O Si Si O O Si O O O O Si O O Hf O Hf O O O O O O O Hf Hf O Hf O O O O O O O O O O O Hf O Hf O O O Hf Hf O Hf O Hf O O O O Hf O O O O O Hf Hf Hf O Hf O Hf O O O O O Hf Hf O Hf Hf Hf O Hf O Hf O Ca Li O Ca Ca O Ca O O O Ca Ca Li O O", "tags": "100110101110011100010110001110011100100000011001011110001000101100111110121121111111111222122111222222212111222122212121222111112221211222211122111111111111111", "positions_angstrom": [[5.528, 0.903, 11.723], [8.084, 5.656, 6.44], [2.458, 1.23, 7.637], [1.297, 2.153, 11.007], [4.216, 6.33, 9.837], [4.621, 7.228, 5.346], [2.089, 2.879, 9.764], [8.967, 0.831, 7.025], [6.38, 6.082, 13.254], [3.818, 7.758, 11.956], [3.657, 3.63, 12.392], [7.81, 8.662, 6.642], [7.625, 8.585, 8.275], [9.164, 5.787, 15.422], [3.154, 6.51, 11.125], [7.953, 8.401, 9.864], [8.011, 5.58, 8.069], [2.859, 3.557, 5.608], [8.404, 7.239, 6.114], [10.143, 4.488, 15.469], [5.014, 1.647, 7.083], [1.095, 4.976, 14.797], [9.22, 4.262, 9.863], [6.356, 9.006, 6.01], [0.539, 3.223, 7.805], [4.599, 8.04, 7.809], [6.094, 2.216, 11.06], [8.423, 6.808, 10.263], [9.329, 3.261, 14.788], [5.016, 5.669, 5.76], [3.93, 6.607, 8.235], [6.695, 8.38, 10.831], [1.225, 7.384, 9.039], [3.082, 5.064, 11.818], [9.648, 1.973, 6.076], [4.716, 5.544, 7.337], [10.422, 2.806, 11.558], [10.43, 6.488, 8.793], [6.643, 5.344, 5.676], [5.637, 10.237, 8.599], [2.336, 6.854, 7.993], [2.965, 3.714, 7.219], [6.07, 1.26, 8.23], [7.701, 2.508, 11.304], [6.196, 7.086, 14.483], [10.417, 3.417, 6.286], [4.815, 8.59, 6.28], [3.618, 8.168, 13.593], [9.85, 0.458, 8.319], [9.255, 9.339, 10.265], [7.629, 7.799, 14.826], [2.522, 2.393, 12.121], [1.771, 7.028, 10.517], [3.967, 4.629, 5.013], [7.546, 1.38, 7.583], [0.984, 8.976, 8.885], [1.358, 6.566, 14.333], [3.644, 0.997, 6.495], [3.87, 9.921, 6.064], [9.304, 4.615, 6.056], [5.153, 3.519, 11.63], [1.226, 3.705, 5.304], [9.099, 5.724, 9.247], [8.965, 3.557, 11.338], [8.76, 9.914, 6.237], [3.258, 1.998, 5.248], [10.493, 10.128, 9.528], [1.082, 7.496, 15.623], [5.925, 2.346, 9.442], [8.491, 4.743, 12.266], [5.165, 8.349, 14.144], [2.073, 2.758, 8.171], [10.065, 1.146, 17.688], [3.29, 9.355, 20.966], [10.32, 9.909, 18.725], [0.124, 3.805, 16.906], [1.538, 8.241, 21.251], [1.111, 1.291, 15.506], [5.07, 8.46, 19.139], [10.1, 6.344, 17.797], [1.453, 8.512, 19.09], [7.007, 0.755, 17.351], [5.018, 0.458, 18.893], [1.655, 0.439, 18.869], [3.357, 9.864, 18.662], [3.317, 4.52, 18.634], [6.615, 8.581, 17.061], [10.289, 0.328, 22.354], [8.537, 4.426, 22.78], [5.036, 4.425, 22.787], [1.499, 3.199, 19.084], [8.54, 1.62, 22.729], [1.541, 9.68, 22.778], [5.027, 3.19, 19.109], [3.898, 3.61, 13.963], [10.018, 8.866, 17.087], [10.288, 9.356, 20.964], [8.537, 9.678, 22.78], [5.038, 6.868, 22.73], [3.29, 5.575, 22.356], [10.285, 1.578, 20.769], [3.29, 0.325, 22.356], [1.535, 6.87, 22.723], [8.514, 9.05, 19.2], [1.534, 1.621, 22.726], [1.584, 7.158, 17.575], [10.405, 4.63, 18.802], [6.403, 3.576, 16.965], [6.789, 0.326, 22.356], [3.291, 4.106, 20.965], [8.537, 2.99, 21.254], [7.35, 6.218, 17.823], [6.784, 4.107, 20.966], [3.29, 1.579, 20.774], [5.039, 9.677, 22.783], [1.679, 1.866, 17.456], [6.783, 6.829, 20.774], [1.663, 5.672, 19.012], [6.786, 9.357, 20.964], [5.002, 5.682, 18.836], [10.288, 6.828, 20.77], [8.537, 8.241, 21.254], [6.787, 5.575, 22.358], [5.008, 7.129, 17.475], [3.242, 3.238, 17.049], [9.629, 1.499, 15.739], [3.2, 5.921, 17.074], [8.598, 7.338, 16.755], [1.541, 4.428, 22.78], [3.29, 6.829, 20.772], [5.042, 1.62, 22.732], [3.359, 0.709, 17.024], [8.54, 6.867, 22.724], [5.24, 1.861, 17.324], [6.729, 4.516, 18.671], [10.289, 4.104, 20.965], [5.038, 8.239, 21.255], [1.54, 2.99, 21.252], [10.289, 5.576, 22.353], [8.574, 3.788, 19.147], [6.688, 9.79, 18.685], [0.524, 6.988, 13.074], [5.037, 2.989, 21.256], [6.787, 1.581, 20.772], [8.893, 6.703, 13.167], [3.06, 4.595, 15.528], [5.58, 6.23, 15.695], [3.304, 1.217, 14.537], [6.734, 10.155, 15.218], [0.888, 0.62, 10.512], [4.939, 9.64, 10.537], [2.993, 6.754, 14.127], [5.385, 1.589, 15.318], [3.349, 8.414, 17.258], [6.414, 5.828, 11.138], [6.137, 3.864, 14.752], [1.164, 9.399, 15.028], [2.812, 9.504, 13.868], [8.783, 0.181, 14.75]]}, "run_times": ["melt and quench of 2 cells with the learned potential PET-MAD, 64 runs (159 atoms): 1,928 to 5,851 s each on 4 vCPUs (AMD EPYC, Intel Xeon).", "r²SCAN relaxation, 124 runs (159 atoms): 124 to 1,254 s each on 16 vCPUs (AMD EPYC, Intel Xeon).", "HSE06 single point, 4 runs (159 atoms): 362 to 1,818 s each on 16 vCPUs (AMD EPYC, Intel Xeon)."]}